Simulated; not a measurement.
{"material": "amorphous Lu₀.₈Si₀.₂O₁.₆ on GaAs", "family": "amorphous insulators on silicon, germanium and other cubic channels", "design": {"channel": "GaAs", "host": "Lu", "guest": "Si", "share": 0.2, "nitrogen": 0}, "what": "one cell of amorphous Lu₀.₈Si₀.₂O₁.₆", "formula": "Lu32O64Si8", "method": "Quenched from the melt with the learned potential PET-MAD, which also gave the vibrations, and relaxed with its cell in r²SCAN (our DFT code). The gap with vibrations is from one snapshot, so its difference from the gap at rest is noisy. A gap is at Γ. It passes over one filled level for every 20 anions, and up to as many empty ones that are spread over fewer than ten atoms. The optical permittivity is from r²SCAN in VASP.", "check_against_measurements": {"summary": "This method failed its check, against internal photoemission from one group on 12 channels and photoemission from seven groups on silicon. Between channels, a change in the insulator's conduction edge over the channel's valence edge was 0.68 eV off (root mean square), where 0.5 was allowed and predicting no change gives 0.70. A change of insulator was 0.69 eV off for electrons, against 0.64, and 0.87 for holes, against 0.92. Without silica, both were about twice as far off as predicting no change. Against internal photoemission, the conduction edges of insulators other than silica lay 0.5 eV too low on silicon, on average, and 0.5 eV too high on germanium. Barriers for holes were 0.7 eV too high on average, and Al₂O₃'s and HfO₂'s on silicon 0.9 to 2.3 eV too high. Nine of the alloy channels weren't compared, SiGe among them. The channel's gap, which the barrier for electrons subtracts, is unchecked, as are the density, the permittivity and the bonds.", "properties": {}}, "caveats": ["By our own rule, a cell is partly crystallised if its cations' strongest Bragg peak is over half a perfect crystal's. Glassy ones have 0.15 to 0.4 of it, and some lie between.", "The hybrid's gaps of these glasses can miss those of real films by about 2 eV either way. Silica's is 9.9 eV against a measured 8.9 (Afanas'ev and Stesmans, 2000)."], "quench_ps": 13.8, "partly_crystallised": false, "density_g_cm3": 7.819, "optical_permittivity_zz": 3.33, "gap_ev": {"r2scan": 3.953, "hse06": 5.155, "dielectric_dependent_pbe0": 6.366, "dielectric_dependent_pbe0_with_vibrations": 5.863}, "cations": {"Lu": {"anions_around": 6.156, "median_bond_angstrom": 2.234}, "Si": {"anions_around": 4.0, "median_bond_angstrom": 1.633}}, "largest_force_left_ev_angstrom": 0.022, "structure_from_learned_potential": {"lattice_angstrom": [[11.335, 0.0, 0.0], [0.0, 11.335, 0.0], [0.0, 0.0, 11.335]], "sites_fractional": [["O", 0.9262, 0.9688, 0.1385], ["Lu", 0.6772, 0.7498, 0.4428], ["Lu", 0.2688, 0.4238, 0.2996], ["O", 0.0029, 0.1009, 0.9368], ["Lu", 0.0634, 0.9235, 0.9969], ["O", 0.9049, 0.5284, 0.5325], ["O", 0.852, 0.8715, 0.3905], ["Lu", 0.8555, 0.5249, 0.2174], ["O", 0.4449, 0.372, 0.6038], ["O", 0.3805, 0.8821, 0.6687], ["Lu", 0.4765, 0.9599, 0.3522], ["O", 0.4934, 0.7439, 0.9029], ["O", 0.0179, 0.5966, 0.2718], ["O", 0.5626, 0.2198, 0.2355], ["Si", 0.2117, 0.5663, 0.5517], ["Lu", 0.849, 0.4855, 0.7094], ["O", 0.8511, 0.2046, 0.1173], ["O", 0.8335, 0.802, 0.6201], ["Lu", 0.4841, 0.276, 0.4378], ["O", 0.176, 0.4549, 0.4677], ["O", 0.6232, 0.1791, 0.6887], ["Lu", 0.9821, 0.9016, 0.6988], ["O", 0.9201, 0.0799, 0.6854], ["Si", 0.2094, 0.8793, 0.2829], ["O", 0.3417, 0.6282, 0.5215], ["O", 0.3603, 0.1551, 0.7688], ["O", 0.9343, 0.8774, 0.8713], ["O", 0.3189, 0.8421, 0.371], ["O", 0.4273, 0.0295, 0.1904], ["O", 0.676, 0.2853, 0.4549], ["Lu", 0.5427, 0.1237, 0.0683], ["Lu", 0.2344, 0.8269, 0.5629], ["Lu", 0.1339, 0.5745, 0.8607], ["O", 0.1197, 0.6732, 0.5323], ["O", 0.6451, 0.9604, 0.4631], ["O", 0.2819, 0.6026, 0.252], ["O", 0.2365, 0.9868, 0.9031], ["Lu", 0.8819, 0.7013, 0.9408], ["O", 0.6126, 0.7301, 0.6217], ["Lu", 0.5071, 0.5641, 0.6255], ["Si", 0.7857, 0.9466, 0.1151], ["O", 0.4695, 0.0003, 0.8952], ["O", 0.425, 0.0872, 0.5001], ["O", 0.9749, 0.3143, 0.9714], ["O", 0.7612, 0.8142, 0.0652], ["Lu", 0.7334, 0.4699, 0.4593], ["Lu", 0.4312, 0.6459, 0.3468], ["O", 0.908, 0.3136, 0.6361], ["Si", 0.3457, 0.0803, 0.8922], ["Lu", 0.7509, 0.2454, 0.2795], ["Lu", 0.5933, 0.3409, 0.7818], ["O", 0.0654, 0.7304, 0.9903], ["Lu", 0.0068, 0.0091, 0.3675], ["Lu", 0.2831, 0.1509, 0.1939], ["O", 0.5811, 0.5838, 0.4506], ["Lu", 0.009, 0.3552, 0.4797], ["O", 0.2212, 0.5199, 0.6854], ["O", 0.4494, 0.44, 0.3261], ["Lu", 0.5008, 0.0334, 0.6746], ["Si", 0.7573, 0.9774, 0.3784], ["O", 0.1573, 0.8074, 0.7362], ["O", 0.194, 0.0219, 0.3072], ["O", 0.347, 0.1674, 0.004], ["O", 0.0974, 0.192, 0.1267], ["Lu", 0.1751, 0.3381, 0.0189], ["Lu", 0.6311, 0.867, 0.9218], ["O", 0.6978, 0.0213, 0.0247], ["O", 0.0864, 0.8257, 0.3346], ["Lu", 0.7838, 0.3639, 0.007], ["O", 0.5461, 0.7898, 0.3234], ["O", 0.959, 0.5918, 0.807], ["Lu", 0.141, 0.6617, 0.1485], ["Lu", 0.2147, 0.1291, 0.4908], ["Si", 0.9757, 0.1893, 0.0467], ["Lu", 0.5143, 0.3969, 0.1431], ["Lu", 0.9642, 0.6904, 0.4221], ["Lu", 0.0135, 0.2213, 0.7731], ["O", 0.8275, 0.0982, 0.4085], ["O", 0.7023, 0.4083, 0.1876], ["O", 0.3181, 0.3386, 0.1427], ["O", 0.7902, 0.6313, 0.3533], ["Lu", 0.3187, 0.8265, 0.8351], ["O", 0.7308, 0.7283, 0.824], ["O", 0.7704, 0.3587, 0.8259], ["Lu", 0.2862, 0.3347, 0.7047], ["O", 0.7142, 0.9868, 0.2409], ["O", 0.8404, 0.5405, 0.0353], ["O", 0.0543, 0.1863, 0.4101], ["O", 0.1088, 0.9665, 0.5343], ["Lu", 0.7826, 0.1731, 0.5939], ["O", 0.2097, 0.8523, 0.144], ["O", 0.5892, 0.2949, 0.9832], ["O", 0.3062, 0.6426, 0.9004], ["O", 0.875, 0.3778, 0.3455], ["Si", 0.7131, 0.7963, 0.6992], ["O", 0.1391, 0.5097, 0.0423], ["O", 0.6558, 0.9234, 0.7391], ["Si", 0.446, 0.6072, 0.9225], ["O", 0.1505, 0.2389, 0.6288], ["O", 0.3034, 0.2418, 0.3636], ["O", 0.4801, 0.5535, 0.0481], ["O", 0.4855, 0.5147, 0.8158], ["O", 0.1641, 0.3574, 0.8401], ["O", 0.672, 0.4702, 0.6437]]}, "structure_after_r2scan": {"lattice_angstrom": [[11.211, 0.207, 0.124], [0.207, 11.39, 0.045], [0.124, 0.045, 11.393]], "sites_fractional": [["O", 0.9229, 0.9644, 0.1356], ["Lu", 0.6757, 0.7456, 0.4422], ["Lu", 0.2586, 0.4334, 0.294], ["O", 0.0011, 0.1034, 0.9367], ["Lu", 0.0602, 0.9229, 0.994], ["O", 0.9087, 0.5274, 0.5331], ["O", 0.851, 0.8655, 0.3913], ["Lu", 0.8624, 0.5189, 0.2207], ["O", 0.4447, 0.3743, 0.6022], ["O", 0.3839, 0.8839, 0.6654], ["Lu", 0.475, 0.9588, 0.3478], ["O", 0.4964, 0.7474, 0.905], ["O", 0.0294, 0.5802, 0.2776], ["O", 0.5628, 0.2222, 0.2354], ["Si", 0.2125, 0.5694, 0.5552], ["Lu", 0.8495, 0.4917, 0.7095], ["O", 0.8509, 0.2069, 0.1169], ["O", 0.8378, 0.799, 0.6207], ["Lu", 0.478, 0.2798, 0.4342], ["O", 0.181, 0.4575, 0.4749], ["O", 0.6235, 0.1785, 0.6902], ["Lu", 0.9806, 0.9002, 0.6998], ["O", 0.9206, 0.0826, 0.6882], ["Si", 0.2095, 0.8764, 0.2782], ["O", 0.3404, 0.6338, 0.5213], ["O", 0.355, 0.1535, 0.7644], ["O", 0.9297, 0.8793, 0.872], ["O", 0.3195, 0.8409, 0.3675], ["O", 0.4276, 0.0342, 0.1887], ["O", 0.6715, 0.2865, 0.4545], ["Lu", 0.5407, 0.1318, 0.0677], ["Lu", 0.239, 0.824, 0.5645], ["Lu", 0.1399, 0.5729, 0.8629], ["O", 0.1166, 0.6772, 0.5389], ["O", 0.6383, 0.9548, 0.4644], ["O", 0.2849, 0.6096, 0.2484], ["O", 0.2351, 0.9903, 0.9025], ["Lu", 0.882, 0.7, 0.942], ["O", 0.6174, 0.7222, 0.6234], ["Lu", 0.5027, 0.5612, 0.6274], ["Si", 0.7818, 0.9444, 0.1154], ["O", 0.4696, 0.0026, 0.8936], ["O", 0.4207, 0.0902, 0.496], ["O", 0.9798, 0.3174, 0.974], ["O", 0.7583, 0.8142, 0.0651], ["Lu", 0.7348, 0.4656, 0.4634], ["Lu", 0.4315, 0.6467, 0.3454], ["O", 0.901, 0.3152, 0.6294], ["Si", 0.3427, 0.0826, 0.8904], ["Lu", 0.75, 0.2451, 0.2801], ["Lu", 0.6008, 0.3406, 0.7857], ["O", 0.0653, 0.7292, 0.9883], ["Lu", 0.0048, 0.0038, 0.3738], ["Lu", 0.2789, 0.1544, 0.1985], ["O", 0.5807, 0.5813, 0.4516], ["Lu", 0.0137, 0.3535, 0.4809], ["O", 0.2301, 0.524, 0.6878], ["O", 0.4423, 0.4421, 0.3271], ["Lu", 0.5017, 0.0344, 0.6677], ["Si", 0.7529, 0.9722, 0.3794], ["O", 0.1598, 0.8111, 0.7382], ["O", 0.1905, 0.0187, 0.3041], ["O", 0.3397, 0.1725, 0.9993], ["O", 0.0989, 0.1913, 0.1256], ["Lu", 0.1821, 0.3341, 0.0147], ["Lu", 0.6305, 0.8714, 0.9203], ["O", 0.6948, 0.0231, 0.0267], ["O", 0.0868, 0.82, 0.3297], ["Lu", 0.786, 0.3695, 0.0086], ["O", 0.5479, 0.7877, 0.321], ["O", 0.9627, 0.5878, 0.8088], ["Lu", 0.1401, 0.6631, 0.1478], ["Lu", 0.2109, 0.1254, 0.4926], ["Si", 0.9783, 0.1916, 0.0468], ["Lu", 0.5138, 0.4018, 0.1457], ["Lu", 0.9667, 0.6859, 0.4225], ["Lu", 0.0007, 0.2255, 0.7743], ["O", 0.8203, 0.0917, 0.4087], ["O", 0.7036, 0.41, 0.1896], ["O", 0.3218, 0.3377, 0.1452], ["O", 0.7946, 0.6274, 0.3539], ["Lu", 0.3219, 0.8302, 0.8341], ["O", 0.7333, 0.726, 0.8237], ["O", 0.7827, 0.3533, 0.8262], ["Lu", 0.282, 0.3314, 0.6963], ["O", 0.7094, 0.9817, 0.2433], ["O", 0.8431, 0.5418, 0.0392], ["O", 0.046, 0.1796, 0.4151], ["O", 0.1084, 0.9625, 0.5335], ["Lu", 0.7829, 0.1747, 0.5906], ["O", 0.211, 0.8508, 0.1397], ["O", 0.59, 0.3011, 0.9844], ["O", 0.31, 0.647, 0.8985], ["O", 0.8768, 0.372, 0.3475], ["Si", 0.7139, 0.7913, 0.6979], ["O", 0.1498, 0.5076, 0.0455], ["O", 0.6537, 0.9197, 0.7347], ["Si", 0.4512, 0.6118, 0.9238], ["O", 0.1418, 0.2423, 0.6255], ["O", 0.2909, 0.2471, 0.3656], ["O", 0.4829, 0.5578, 0.0496], ["O", 0.4961, 0.5189, 0.819], ["O", 0.167, 0.363, 0.8378], ["O", 0.6724, 0.4666, 0.6469]]}, "run_times": ["r²SCAN and HSE06 on the channel's crystal in our DFT code (8 atoms): 46 s on 16 vCPUs (Intel Xeon).", "melt, quench and vibrations of the glass with PET-MAD, 6 runs (104 atoms): 1,004 to 2,505 s each on 4 vCPUs (AMD EPYC, Intel Xeon).", "r²SCAN relaxation of the glass in our DFT code, 6 runs (104 atoms): 158 to 762 s each on 16 vCPUs (AMD EPYC, Intel Xeon).", "levels of the glass in our DFT code, once with HSE06 and twice with dielectric-dependent PBE0, 6 runs (104 atoms): 435 to 1,070 s each on 16 vCPUs (AMD EPYC, Intel Xeon).", "melt and quench of the insulator on the channel with PET-MAD, 10 runs (230 atoms): 577 to 2,145 s each on 16 vCPUs (AMD EPYC, Intel Xeon).", "r²SCAN relaxation of the stack in our DFT code, 10 runs (230 atoms): 329 to 894 s each on 16 vCPUs (AMD EPYC, Intel Xeon)."]}